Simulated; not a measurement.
{"formula": "Na2ZnP2O7", "space_group": "P4_2/mnm", "property": "Raman spectrum", "method": {"name": "harmonic modes at Γ, from force constants, Born charges and Raman tensors by perturbation theory in r²SCAN, with Placzek's formula for a powder's areas at 532 nm and 300 K, off resonance", "program": "The DFT code, with our own scripts for the modes, their symmetries and their areas", "known_error": "In our tests on 40 insulators, half of 110 measured Raman lines were met within 1.4%, and nine in ten within 7%; none of those crystals had an imaginary mode at Γ."}, "notes": ["Strongest means of largest area. Widths aren't calculated, and a narrow line may stand taller.", "A mode whose frequency is imaginary or zero has no Raman strength.", "Only a few kinds of bond are examined in naming a mode's motion, so it may also stretch others.", "A negative frequency is an imaginary one.", "The remaining notes are on the crystal's structure and ground state.", "A real form can lie above another if it is made at high pressure or temperature. DFT can also misrank two forms, as r²SCAN puts rutile above anatase, and hcp Co above bcc.", "The gap in r²SCAN is typically 20 to 30% too narrow, by our tests."], "caution": "Some of these results are doubtful; see the notes after them.", "values": {"lines_allowed_by_symmetry": 47, "strongest_line_cm-1": null, "strongest_line_percent_of_area": null, "strongest_line_efficiency_1e-9_per_cm_per_sr": null, "total_efficiency_1e-9_per_cm_per_sr": null, "lines": [{"frequency_cm-1": -91, "symmetry": "Eg", "area_percent_of_strongest": null, "kinetic_energy_and_motion": "O 92%; bends P₂O₇ groups"}, {"frequency_cm-1": 19, "symmetry": "Eg", "area_percent_of_strongest": null, "kinetic_energy_and_motion": "O 47%, Zn 26%, P 26%; shifts P₂O₇ groups"}, {"frequency_cm-1": 31, "symmetry": "B1g", "area_percent_of_strongest": null, "kinetic_energy_and_motion": "Na 88%"}, {"frequency_cm-1": 78, "symmetry": "B1g", "area_percent_of_strongest": null, "kinetic_energy_and_motion": "Na 53%, Zn 35%"}, {"frequency_cm-1": 88, "symmetry": "Eg", "area_percent_of_strongest": null, "kinetic_energy_and_motion": "O 47%, Na 20%, P 17%"}, {"frequency_cm-1": 104, "symmetry": "Eg", "area_percent_of_strongest": null, "kinetic_energy_and_motion": "O 42%, Zn 26%, P 24%; shifts P₂O₇ groups"}, {"frequency_cm-1": 113, "symmetry": "B2g", "area_percent_of_strongest": null, "kinetic_energy_and_motion": "Zn 56%, O 27%"}, {"frequency_cm-1": 118, "symmetry": "Eg", "area_percent_of_strongest": null, "kinetic_energy_and_motion": "O 57%, Zn 24%"}, {"frequency_cm-1": 127, "symmetry": "B1g", "area_percent_of_strongest": null, "kinetic_energy_and_motion": "O 39%, Na 27%, Zn 19%"}, {"frequency_cm-1": 141, "symmetry": "B1g", "area_percent_of_strongest": null, "kinetic_energy_and_motion": "O 49%, Na 31%"}, {"frequency_cm-1": 146, "symmetry": "A1g", "area_percent_of_strongest": null, "kinetic_energy_and_motion": "Na 57%, O 28%, P 15%"}, {"frequency_cm-1": 146, "symmetry": "Eg", "area_percent_of_strongest": null, "kinetic_energy_and_motion": "Na 63%, O 25%"}, {"frequency_cm-1": 160, "symmetry": "A1g", "area_percent_of_strongest": null, "kinetic_energy_and_motion": "Na 96%"}, {"frequency_cm-1": 161, "symmetry": "B2g", "area_percent_of_strongest": null, "kinetic_energy_and_motion": "Na 89%"}, {"frequency_cm-1": 162, "symmetry": "Eg", "area_percent_of_strongest": null, "kinetic_energy_and_motion": "Na 88%"}, {"frequency_cm-1": 179, "symmetry": "B2g", "area_percent_of_strongest": null, "kinetic_energy_and_motion": "Na 60%, O 33%"}, {"frequency_cm-1": 206, "symmetry": "A1g", "area_percent_of_strongest": null, "kinetic_energy_and_motion": "O 43%, Na 32%, P 26%; shifts P₂O₇ groups"}, {"frequency_cm-1": 210, "symmetry": "B2g", "area_percent_of_strongest": null, "kinetic_energy_and_motion": "O 30%, P 26%, Zn 25%"}, {"frequency_cm-1": 234, "symmetry": "B1g", "area_percent_of_strongest": null, "kinetic_energy_and_motion": "O 87%; bends P₂O₇ groups"}, {"frequency_cm-1": 238, "symmetry": "A1g", "area_percent_of_strongest": null, "kinetic_energy_and_motion": "O 74%; bends P₂O₇ groups"}, {"frequency_cm-1": 240, "symmetry": "B2g", "area_percent_of_strongest": null, "kinetic_energy_and_motion": "O 60%, Na 24%; bends P₂O₇ groups"}, {"frequency_cm-1": 254, "symmetry": "Eg", "area_percent_of_strongest": null, "kinetic_energy_and_motion": "Zn 53%, O 39%"}, {"frequency_cm-1": 308, "symmetry": "Eg", "area_percent_of_strongest": null, "kinetic_energy_and_motion": "O 79%, P 15%; bends P₂O₇ groups"}, {"frequency_cm-1": 311, "symmetry": "A1g", "area_percent_of_strongest": null, "kinetic_energy_and_motion": "O 94%; bends P₂O₇ groups"}, {"frequency_cm-1": 322, "symmetry": "Eg", "area_percent_of_strongest": null, "kinetic_energy_and_motion": "O 74%, Zn 21%"}, {"frequency_cm-1": 324, "symmetry": "B2g", "area_percent_of_strongest": null, "kinetic_energy_and_motion": "O 86%; bends P₂O₇ groups"}, {"frequency_cm-1": 460, "symmetry": "B1g", "area_percent_of_strongest": null, "kinetic_energy_and_motion": "O 87%; bends P₂O₇ groups"}, {"frequency_cm-1": 470, "symmetry": "Eg", "area_percent_of_strongest": null, "kinetic_energy_and_motion": "O 91%; bends P₂O₇ groups"}, {"frequency_cm-1": 499, "symmetry": "B1g", "area_percent_of_strongest": null, "kinetic_energy_and_motion": "O 62%, P 37%; bends P₂O₇ groups"}, {"frequency_cm-1": 510, "symmetry": "Eg", "area_percent_of_strongest": null, "kinetic_energy_and_motion": "O 56%, P 42%; bends P₂O₇ groups"}, {"frequency_cm-1": 511, "symmetry": "B2g", "area_percent_of_strongest": null, "kinetic_energy_and_motion": "O 97%; bends P₂O₇ groups"}, {"frequency_cm-1": 513, "symmetry": "A1g", "area_percent_of_strongest": null, "kinetic_energy_and_motion": "O 99%; bends P₂O₇ groups"}, {"frequency_cm-1": 545, "symmetry": "Eg", "area_percent_of_strongest": null, "kinetic_energy_and_motion": "O 71%, P 26%; bends P₂O₇ groups"}, {"frequency_cm-1": 593, "symmetry": "Eg", "area_percent_of_strongest": null, "kinetic_energy_and_motion": "O 81%, P 15%; bends P₂O₇ groups"}, {"frequency_cm-1": 638, "symmetry": "A1g", "area_percent_of_strongest": null, "kinetic_energy_and_motion": "O 72%, P 28%; bends P₂O₇ groups"}, {"frequency_cm-1": 653, "symmetry": "B2g", "area_percent_of_strongest": null, "kinetic_energy_and_motion": "O 75%, P 22%; bends P₂O₇ groups"}, {"frequency_cm-1": 704, "symmetry": "A1g", "area_percent_of_strongest": null, "kinetic_energy_and_motion": "O 52%, P 48%; stretches P–O symmetrically"}, {"frequency_cm-1": 716, "symmetry": "B2g", "area_percent_of_strongest": null, "kinetic_energy_and_motion": "O 52%, P 48%; stretches P–O symmetrically"}, {"frequency_cm-1": 905, "symmetry": "Eg", "area_percent_of_strongest": null, "kinetic_energy_and_motion": "O 80%, P 20%; stretches P–O"}, {"frequency_cm-1": 1010, "symmetry": "Eg", "area_percent_of_strongest": null, "kinetic_energy_and_motion": "O 99%; stretches P–O"}, {"frequency_cm-1": 1038, "symmetry": "B2g", "area_percent_of_strongest": null, "kinetic_energy_and_motion": "O 80%, P 19%; stretches P–O symmetrically"}, {"frequency_cm-1": 1041, "symmetry": "A1g", "area_percent_of_strongest": null, "kinetic_energy_and_motion": "O 82%, P 18%; stretches P–O symmetrically"}, {"frequency_cm-1": 1063, "symmetry": "Eg", "area_percent_of_strongest": null, "kinetic_energy_and_motion": "O 56%, P 44%; stretches P–O antisymmetrically"}, {"frequency_cm-1": 1078, "symmetry": "B1g", "area_percent_of_strongest": null, "kinetic_energy_and_motion": "O 59%, P 41%; stretches P–O antisymmetrically"}, {"frequency_cm-1": 1153, "symmetry": "Eg", "area_percent_of_strongest": null, "kinetic_energy_and_motion": "O 56%, P 44%; stretches P–O antisymmetrically"}, {"frequency_cm-1": 1192, "symmetry": "A1g", "area_percent_of_strongest": null, "kinetic_energy_and_motion": "O 56%, P 44%; stretches P–O antisymmetrically"}, {"frequency_cm-1": 1241, "symmetry": "B2g", "area_percent_of_strongest": null, "kinetic_energy_and_motion": "O 55%, P 45%; stretches P–O antisymmetrically"}], "optical_modes_by_where_symmetry_allows_them": {"Raman": "10A1g + 8B1g + 11B2g + 18Eg", "infrared": "10A2u + 19Eu", "neither Raman nor infrared": "6A1u + 7A2g + 10B1u + 5B2u"}, "mean_electronic_permittivity": 2.4}, "structure": {"cell": {"a": 7.717, "c": 10.242}, "sites": [["Na", "4f", 0.1442, 0.1442, 0], ["Na", "4g", 0.3066, 0.6934, 0], ["Zn", "4d", 0, 0.5, 0.25], ["P", "8j", 0.3612, 0.3612, 0.2096], ["O", "4e", 0, 0, 0.3476], ["O", "8j", 0.3633, 0.3633, 0.3561], ["O", "16k", 0.0808, 0.692, 0.3547]], "relaxed_in": "r²SCAN", "starting_structure": "a calculated one from the Materials Project"}, "ground_state": {"method": "r²SCAN", "program": "dft", "energy_above_hull_meV_per_atom": 9, "magnetic_order": "none"}, "notes_on_the_results": {"notes": ["Its lines under 50 cm⁻¹ aren't counted among the strongest, in the shares or in the efficiencies. They lie close to the laser's own line, and their areas go nearly as the inverse square of an unsure frequency. As calculated, and in percent of the strongest line above 50 cm⁻¹, those areas are 6 at 19 and under 1 at 31 cm⁻¹.", "By the unsettled areas, the line of largest area above 50 cm⁻¹, at 1041 cm⁻¹ and of symmetry A1g, has an efficiency of 31.9 × 10⁻⁹ per cm and steradian, and 30% of the area of all the lines above 50 cm⁻¹. Together, they have 105 × 10⁻⁹ per cm and steradian.", "The line at 704 cm⁻¹ is 70% as strong as the strongest, so the calculation's error could make them change places.", "No strongest line or area counts as a value, since the structure is unstable as calculated.", "In the vibration at 1041 cm⁻¹, with the largest move of an atom taken as 0.1 Å, the first-order changes of length include −0.06 to +0.12 Å for P–O (1.50 to 1.62 Å long, and changing most at 1.53), −0.07 Å for Zn–O (1.93 Å long) and −0.04 to +0.01 Å for Na–O (2.37 to 2.73 Å long, and changing most at 2.37).", "For the three strongest lines above 50 cm⁻¹ by the unsettled areas, the sites with at least 15% of the kinetic energy are: O3 (66%), P (18%) and O2 (15%) in the A1g line at 1041 cm⁻¹; P (48%), O1 (21%) and O3 (18%) in the A1g line at 704 cm⁻¹; Na2 (27%), P (26%), O3 (19%) and O2 (15%) in the A1g line at 206 cm⁻¹. An element's sites are numbered in the structure's order.", "An imaginary frequency means that in r²SCAN the crystal would distort along that vibration. Moving the atoms along the vibration at 91i cm⁻¹ would lower the space group to P2_1/c or C2/m, or further, depending on how its components are combined.", "An imaginary mode, Eu at 66i cm⁻¹, isn't Raman-active, and so isn't among the lines.", "Its harmonic spectrum, by frozen waves, has a mode of 97i cm⁻¹ at X, so the crystal may distort at 0 K, and all of this is for the undistorted structure.", "The remaining notes are on the crystal's structure and ground state.", "The crystal lies 9 meV per atom above another structure of this formula, one from the Materials Project in space group P2_1/c."]}, "run_times": {"this_property": ["r²SCAN DFPT Γ-point phonons, permittivity and Born charges with their ground state (48 atoms, 3×3×3 k-mesh, further k-points of its own for the field's response): 3.6 min on 16 vCPUs (Intel Xeon).", "r²SCAN DFPT Raman tensors and χ⁽²⁾ with their ground state (48 atoms, 2×2×2 k-mesh, 3×3×3 k-mesh for the density and further k-points of its own for the field's response): 2.8 min on 16 vCPUs (Intel Xeon).", "Together these used 1.7 vCPU-hours."]}}